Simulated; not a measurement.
{"material": "LaZn on 3C-SiC(001)", "family": "contacts to silicon carbide", "design": {"semiconductor": "3C-SiC", "face": "(001)", "contact": "LaZn"}, "name": "LaZn on 3C-SiC(001)", "semiconductor": "3C-SiC", "semiconductor_face": "(001)", "contact": "LaZn", "contact_structure": "relaxed from COD 9008827", "contact_space_group": "Pm-3m", "spin": "none, so any magnetic order is left out", "terminating_element": null, "segregated_element": null, "method": "Periodic cells of alternating semiconductor and contact, each with two interfaces and its own orientation of the contact, which takes the strain. The learned potential PET-MAD chose each cell's endings and arrangement. Our DFT code then relaxed all but the semiconductor's middle in r²SCAN (PAW, 480 eV). A barrier joins r²SCAN's Fermi level to the bulk's HSE06 band edges through the electrostatic potential in that middle, with spin–orbit coupling in the valence edge. It and the interface energy are means of the cell's two interfaces. The interface energy is against the bulk semiconductor and the strained contact, whose strain energy is the learned potential's, at the chemical potentials given, which are in the middle of any range that is left free, and against the pure element for any added atoms. That with no reservoir has each cell at the potentials that favour it least, of those that the two crystals allow. A relaxation has settled once its forces are under 0.12 eV/Å and the next step promises under 0.03 eV, or once they are under 0.35 eV/Å and two steps have gained under 0.03 eV.", "check_against_measurements": {"summary": "This method failed its comparison with measurements on such contacts. Against 8 published barriers of cleanly laid or reacted contacts on bare 6H-SiC, it was 0.39 eV off (root mean square), and 0.18 eV too high on average. Seven more, on oxygen-covered 3C-SiC, were 0.71 eV too low. Over all 15, the difference between two contacts was 0.51 eV off, which is worse than the 0.41 eV of predicting none, and had the right sign in only 12 of 23 pairs that differ by 0.2 eV or more. Most compounds, and interface energies, are unchecked. The calculated gaps are 0.11 to 0.14 eV under the measured ones in Hara's thesis (Kyoto University). So these values are this method's, and aren't known to be a real contact's.", "properties": {}}, "notes": ["every interface is clean and at 0 K; the search lets the outer 3 to 4 Å of each crystal mix, which for a reactive metal can take up most or all of the contact, as that may be only 11 Å thick", "the search is short and can miss the lowest arrangement, and the barriers have no image lowering or band bending", "the k-mesh is shifted to leave out the zone's centre, so states at a band's very edge aren't sampled; a negative barrier means that the Fermi level lies in the band, and its size is rough", "VASP supplied the band edges' small steps from the k-mesh to the true extrema, and the spin–orbit shift"], "caution": "Some of these results are doubtful; see the notes after them.", "electron_barrier_eV": 0.38, "hole_barrier_eV": 1.84, "hse06_band_gap_eV": 2.22, "interface_energy_J_per_m2": 1.3, "interface_energy_with_no_reservoir_J_per_m2": 1.79, "values_are": "means over the cells", "cells_without_a_result": 0, "barrier_standard_error_eV": 0.19, "barrier_standard_error_is": "from the 0.27 eV by which such a contact's cells usually scatter", "chemical_potentials_against_the_elements_eV": {"Si": -0.36, "C": -0.36, "La": -0.34, "Zn": -0.34}, "cells": [{"contact_face": "(100)", "contact_strains_percent": [3.8, 3.8], "area_angstrom2": 75.8, "formula": "C72La27Si81Zn20", "electron_barrier_eV": 0.42, "hole_barrier_eV": 1.81, "interface_energy_J_per_m2": 1.26, "k_mesh": [4, 4, 1], "largest_force_eV_per_angstrom": 0.05, "relaxation_settled": true, "thickest_mixed_layer_angstrom": 1.6, "contact_atoms": 47, "contact_atoms_over_3.6_angstrom_from_the_semiconductors": 31, "structure_from_the_learned_potential": {"lattice_angstrom": [[6.157, 6.157, 0.0], [-6.157, 6.157, 0.0], [-0.901, 0.416, 38.879]], "species": ["Zn", "Zn", "Zn", "Zn", "Zn", "La", "La", "La", "La", "La", "La", "Si", "Si", "Si", "Si", "Si", "Si", "Si", "Si", "C", "C", "C", "C", "C", "C", "C", "C", "Si", "Si", "Si", "Si", "Si", "Si", "Si", "Si", "C", "C", "C", "C", "C", "C", "C", "C", "Si", "Si", "Si", "Si", "Si", "Si", "Si", "Si", "C", "C", "C", "C", "C", "C", "C", "C", "Si", "Si", "Si", "Si", "Si", "Si", "Si", "Si", "C", "C", "C", "C", "C", "C", "C", "C", "Si", "Si", "Si", "Si", "Si", "Si", "Si", "Si", "C", "C", "C", "C", "C", "C", "C", "C", "Si", "Si", "Si", "Si", "Si", "Si", "Si", "Si", "C", "C", "C", "C", "C", "C", "C", "C", "Si", "Si", "Si", "Si", "Si", "Si", "Si", "Si", "C", "C", "C", "C", "C", "C", "C", "C", "Si", "Si", "Si", "Si", "Si", "Si", "Si", "Si", "C", "C", "C", "C", "C", "C", "C", "C", "Si", "Si", "Si", "Si", "Si", "Si", "Si", "Si", "C", "C", "C", "C", "C", "C", "C", "C", "Si", "Si", "Si", "Si", "Si", "Si", "Si", "Si", "La", "La", "La", "La", "La", "La", "Si", "Zn", "Zn", "Zn", "Zn", "Zn", "La", "La", "La", "La", "La", "Zn", "Zn", "Zn", "Zn", "Zn", "La", "La", "La", "La", "La", "Zn", "Zn", "Zn", "Zn", "Zn", "La", "La", "La", "La", "La"], "cartesian_positions_angstrom": [[1.104, 11.063, -15.094], [-0.992, 7.472, -14.944], [1.974, 2.14, -15.034], [-2.015, 4.03, -15.042], [3.079, 6.157, -14.219], [2.417, 8.866, -12.854], [-3.098, 6.16, -12.924], [-2.448, 9.609, -12.853], [5.89, 6.008, -12.337], [0.253, 6.305, -12.267], [-0.014, 3.076, -12.307], [-1.845, 4.648, -10.362], [-4.324, 7.672, -10.357], [4.28, 7.74, -10.354], [1.882, 4.577, -10.35], [-1.816, 7.712, -10.33], [-4.352, 4.618, -10.329], [1.823, 7.739, -10.245], [4.341, 4.589, -10.253], [1.542, 6.142, -9.287], [1.545, 3.059, -9.275], [-1.546, 3.106, -9.278], [4.613, 6.182, -9.285], [-1.554, 6.169, -9.264], [-4.605, 6.156, -9.256], [-1.56, 9.218, -9.212], [1.559, 9.269, -9.211], [-0.001, 3.083, -8.211], [-0.003, 6.151, -8.207], [0.0, 0.014, -8.204], [-0.001, 9.24, -8.179], [3.078, 6.161, -8.16], [-3.078, 6.162, -8.135], [-3.091, 9.225, -8.127], [-3.066, 3.099, -8.128], [0.001, 4.618, -7.109], [-0.003, 1.548, -7.108], [0.005, 7.688, -7.102], [-0.007, 10.789, -7.101], [3.072, 4.624, -7.075], [3.083, 7.699, -7.076], [-3.085, 7.694, -7.057], [-3.071, 4.629, -7.056], [-1.532, 1.54, -5.992], [1.531, 4.621, -5.992], [1.536, 7.695, -5.991], [4.62, 4.623, -5.991], [-1.531, 7.695, -5.989], [1.531, 10.78, -5.989], [-1.527, 4.621, -5.986], [1.528, 1.54, -5.986], [-1.535, 3.079, -4.903], [-1.534, 6.158, -4.9], [-4.624, 6.159, -4.9], [1.535, 3.082, -4.903], [1.536, 6.158, -4.902], [1.535, 9.237, -4.905], [-1.536, 9.238, -4.905], [4.62, 6.16, -4.902], [0.0, 0.0, -3.81], [0.0, 3.079, -3.81], [-3.079, 3.079, -3.81], [-3.079, 6.157, -3.81], [3.079, 3.079, -3.81], [3.079, 6.157, -3.81], [0.0, 6.157, -3.81], [0.0, 9.236, -3.81], [0.0, 1.539, -2.721], [0.0, 4.618, -2.721], [-3.079, 4.618, -2.721], [-3.079, 7.696, -2.721], [3.079, 4.618, -2.721], [3.079, 7.696, -2.721], [0.0, 7.696, -2.721], [0.0, 10.775, -2.721], [1.539, 10.775, -1.633], [1.539, 1.539, -1.633], [4.618, 7.696, -1.633], [-1.539, 4.618, -1.633], [-1.539, 7.696, -1.633], [4.618, 4.618, -1.633], [1.539, 4.618, -1.633], [1.539, 7.696, -1.633], [-4.618, 6.157, -0.544], [1.539, 3.079, -0.544], [-1.539, 3.079, -0.544], [-1.539, 6.157, -0.544], [-1.539, 9.236, -0.544], [4.618, 6.157, -0.544], [1.539, 6.157, -0.544], [1.539, 9.236, -0.544], [-3.079, 3.079, 0.544], [-3.079, 6.157, 0.544], [0.0, 0.0, 0.544], [0.0, 3.079, 0.544], [0.0, 6.157, 0.544], [0.0, 9.236, 0.544], [3.079, 3.079, 0.544], [3.079, 6.157, 0.544], [-3.079, 4.618, 1.633], [-3.079, 7.696, 1.633], [0.0, 1.539, 1.633], [0.0, 4.618, 1.633], [0.0, 7.696, 1.633], [0.0, 10.775, 1.633], [3.079, 4.618, 1.633], [3.079, 7.696, 1.633], [4.618, 7.696, 2.721], [-1.539, 4.618, 2.721], [-4.618, 4.618, 2.721], [1.539, 1.539, 2.721], [1.539, 4.618, 2.721], [1.539, 7.696, 2.721], [-1.539, 7.696, 2.721], [4.618, 4.618, 2.721], [-1.539, 3.079, 3.81], [-1.539, 6.157, 3.81], [-4.618, 6.157, 3.81], [1.539, 3.079, 3.81], [1.539, 6.157, 3.81], [1.539, 9.236, 3.81], [-1.539, 9.236, 3.81], [4.618, 6.157, 3.81], [0.005, 0.007, 4.895], [0.005, 3.072, 4.9], [-3.083, 3.068, 4.895], [-3.083, 6.163, 4.898], [3.075, 3.073, 4.901], [3.075, 6.16, 4.9], [0.005, 6.159, 4.902], [0.005, 9.226, 4.898], [-3.09, 4.612, 5.966], [0.012, 10.776, 5.966], [3.072, 4.618, 5.985], [0.006, 4.613, 5.987], [-3.087, 7.699, 6.01], [0.006, 1.541, 6.008], [0.009, 7.69, 6.012], [3.074, 7.692, 6.008], [4.634, 4.626, 7.03], [-1.557, 4.602, 7.032], [-4.618, 4.616, 7.057], [-1.54, 7.692, 7.089], [4.619, 7.693, 7.093], [1.54, 4.614, 7.086], [1.535, 1.534, 7.119], [1.546, 7.696, 7.12], [-1.509, 9.253, 8.121], [-1.573, 6.132, 8.124], [-1.563, 3.076, 8.153], [4.642, 6.15, 8.15], [-4.621, 6.142, 8.186], [1.543, 9.247, 8.185], [1.529, 3.072, 8.215], [1.552, 6.157, 8.216], [-0.054, 5.839, 9.16], [3.134, 3.384, 9.169], [-0.005, 9.496, 9.242], [-3.077, 5.887, 9.25], [-0.062, 3.355, 9.253], [3.145, 5.872, 9.253], [-3.069, 3.326, 9.278], [-0.007, 12.068, 9.276], [1.76, 1.897, 11.301], [1.307, 7.324, 11.284], [-1.522, 1.574, 11.605], [1.512, 10.716, 11.746], [-1.202, 5.025, 11.74], [-1.842, 10.407, 11.732], [1.555, 4.573, 12.936], [-1.377, 7.778, 13.32], [2.833, 6.515, 13.997], [-0.452, 12.012, 14.06], [0.279, 2.727, 14.136], [-2.497, 3.538, 14.106], [-3.725, 6.467, 15.129], [0.804, 9.042, 15.189], [-0.104, 5.582, 15.353], [-1.621, 1.507, 16.132], [3.356, 3.754, 15.342], [-1.247, 7.817, 17.388], [-2.804, 4.163, 16.936], [1.986, 6.496, 17.48], [0.894, 2.952, 17.003], [-0.182, 11.324, 17.022], [-4.041, 6.714, 18.658], [1.228, 9.165, 18.964], [-0.524, 5.113, 18.983], [-1.434, 1.42, 19.33], [3.436, 4.051, 18.939], [-1.308, 7.778, 20.476], [-2.621, 4.007, 21.043], [1.923, 6.432, 20.524], [0.863, 3.044, 20.969], [-0.163, 11.332, 20.904], [-3.856, 6.66, 21.917], [0.849, 8.694, 22.497], [-0.143, 5.354, 22.859], [-1.678, 1.645, 22.832], [3.478, 4.428, 22.475]]}, "structure_relaxed_in_r2scan": {"lattice_angstrom": [[6.157, 6.157, 0.0], [-6.157, 6.157, 0.0], [-0.947, 0.332, 39.059]], "species": ["Zn", "Zn", "Zn", "Zn", "Zn", "La", "La", "La", "La", "La", "La", "Si", "Si", "Si", "Si", "Si", "Si", "Si", "Si", "C", "C", "C", "C", "C", "C", "C", "C", "Si", "Si", "Si", "Si", "Si", "Si", "Si", "Si", "C", "C", "C", "C", "C", "C", "C", "C", "Si", "Si", "Si", "Si", "Si", "Si", "Si", "Si", "C", "C", "C", "C", "C", "C", "C", "C", "Si", "Si", "Si", "Si", "Si", "Si", "Si", "Si", "C", "C", "C", "C", "C", "C", "C", "C", "Si", "Si", "Si", "Si", "Si", "Si", "Si", "Si", "C", "C", "C", "C", "C", "C", "C", "C", "Si", "Si", "Si", "Si", "Si", "Si", "Si", "Si", "C", "C", "C", "C", "C", "C", "C", "C", "Si", "Si", "Si", "Si", "Si", "Si", "Si", "Si", "C", "C", "C", "C", "C", "C", "C", "C", "Si", "Si", "Si", "Si", "Si", "Si", "Si", "Si", "C", "C", "C", "C", "C", "C", "C", "C", "Si", "Si", "Si", "Si", "Si", "Si", "Si", "Si", "C", "C", "C", "C", "C", "C", "C", "C", "Si", "Si", "Si", "Si", "Si", "Si", "Si", "Si", "La", "La", "La", "La", "La", "La", "Si", "Zn", "Zn", "Zn", "Zn", "Zn", "La", "La", "La", "La", "La", "Zn", "Zn", "Zn", "Zn", "Zn", "La", "La", "La", "La", "La", "Zn", "Zn", "Zn", "Zn", "Zn", "La", "La", "La", "La", "La"], "cartesian_positions_angstrom": [[0.818, 10.909, -15.027], [-0.626, 7.681, -14.916], [1.708, 2.398, -14.943], [-1.71, 3.836, -14.912], [3.08, 6.162, -14.326], [2.375, 8.828, -12.896], [-3.1, 6.173, -12.894], [-2.404, 9.66, -12.888], [5.804, 5.964, -12.363], [0.334, 6.311, -12.304], [0.002, 3.083, -12.297], [-1.811, 4.663, -10.37], [-4.357, 7.644, -10.367], [4.28, 7.732, -10.368], [1.884, 4.57, -10.36], [-1.777, 7.696, -10.357], [-4.39, 4.624, -10.356], [1.815, 7.752, -10.244], [4.351, 4.564, -10.244], [1.552, 6.139, -9.283], [1.546, 3.045, -9.28], [-1.548, 3.106, -9.283], [4.604, 6.173, -9.278], [-1.565, 6.166, -9.241], [-4.595, 6.146, -9.234], [-1.557, 9.196, -9.204], [1.555, 9.274, -9.207], [-0.002, 3.078, -8.214], [0.001, 6.147, -8.204], [-0.003, 0.008, -8.2], [-0.001, 9.235, -8.173], [3.078, 6.156, -8.155], [-3.079, 6.156, -8.123], [-3.091, 9.212, -8.132], [-3.067, 3.1, -8.134], [0.002, 4.613, -7.103], [-0.004, 1.544, -7.102], [0.009, 7.686, -7.094], [-0.01, 10.783, -7.092], [3.071, 4.615, -7.071], [3.084, 7.698, -7.072], [-3.086, 7.69, -7.044], [-3.07, 4.622, -7.044], [-1.532, 1.538, -5.992], [1.53, 4.618, -5.992], [1.538, 7.694, -5.99], [4.618, 4.619, -5.99], [-1.529, 7.693, -5.987], [1.529, 10.777, -5.986], [-1.526, 4.618, -5.984], [1.525, 1.539, -5.984], [-1.534, 3.077, -4.899], [-1.532, 6.157, -4.896], [-4.625, 6.157, -4.897], [1.534, 3.08, -4.899], [1.538, 6.156, -4.9], [1.535, 9.234, -4.901], [-1.535, 9.236, -4.901], [4.619, 6.158, -4.9], [0.0, 0.0, -3.81], [0.0, 3.079, -3.81], [-3.079, 3.079, -3.81], [-3.079, 6.157, -3.81], [3.079, 3.079, -3.81], [3.079, 6.157, -3.81], [0.0, 6.157, -3.81], [0.0, 9.236, -3.81], [0.0, 1.539, -2.721], [0.0, 4.618, -2.721], [-3.079, 4.618, -2.721], [-3.079, 7.696, -2.721], [3.079, 4.618, -2.721], [3.079, 7.696, -2.721], [0.0, 7.696, -2.721], [0.0, 10.775, -2.721], [1.539, 10.775, -1.633], [1.539, 1.539, -1.633], [4.618, 7.696, -1.633], [-1.539, 4.618, -1.633], [-1.539, 7.696, -1.633], [4.618, 4.618, -1.633], [1.539, 4.618, -1.633], [1.539, 7.696, -1.633], [-4.618, 6.157, -0.544], [1.539, 3.079, -0.544], [-1.539, 3.079, -0.544], [-1.539, 6.157, -0.544], [-1.539, 9.236, -0.544], [4.618, 6.157, -0.544], [1.539, 6.157, -0.544], [1.539, 9.236, -0.544], [-3.079, 3.079, 0.544], [-3.079, 6.157, 0.544], [0.0, 0.0, 0.544], [0.0, 3.079, 0.544], [0.0, 6.157, 0.544], [0.0, 9.236, 0.544], [3.079, 3.079, 0.544], [3.079, 6.157, 0.544], [-3.079, 4.618, 1.633], [-3.079, 7.696, 1.633], [0.0, 1.539, 1.633], [0.0, 4.618, 1.633], [0.0, 7.696, 1.633], [0.0, 10.775, 1.633], [3.079, 4.618, 1.633], [3.079, 7.696, 1.633], [4.618, 7.696, 2.721], [-1.539, 4.618, 2.721], [-4.618, 4.618, 2.721], [1.539, 1.539, 2.721], [1.539, 4.618, 2.721], [1.539, 7.696, 2.721], [-1.539, 7.696, 2.721], [4.618, 4.618, 2.721], [-1.539, 3.079, 3.81], [-1.539, 6.157, 3.81], [-4.618, 6.157, 3.81], [1.539, 3.079, 3.81], [1.539, 6.157, 3.81], [1.539, 9.236, 3.81], [-1.539, 9.236, 3.81], [4.618, 6.157, 3.81], [0.002, 0.012, 4.896], [0.002, 3.073, 4.9], [-3.08, 3.068, 4.895], [-3.08, 6.165, 4.898], [3.078, 3.077, 4.9], [3.077, 6.164, 4.9], [0.001, 6.159, 4.9], [0.002, 9.229, 4.898], [-3.083, 4.612, 5.957], [0.006, 10.782, 5.957], [3.08, 4.623, 5.977], [-0.0, 4.615, 5.979], [-3.084, 7.704, 6.004], [-0.0, 1.542, 6.006], [0.005, 7.69, 6.004], [3.081, 7.695, 6.005], [4.636, 4.634, 7.04], [-1.556, 4.603, 7.041], [-4.617, 4.62, 7.037], [-1.539, 7.698, 7.091], [4.619, 7.698, 7.107], [1.542, 4.62, 7.062], [1.535, 1.544, 7.111], [1.545, 7.697, 7.109], [-1.51, 9.261, 8.123], [-1.571, 6.134, 8.123], [-1.555, 3.078, 8.173], [4.639, 6.159, 8.169], [-4.615, 6.135, 8.153], [1.539, 9.263, 8.152], [1.528, 3.095, 8.183], [1.557, 6.147, 8.182], [-0.037, 5.86, 9.157], [3.118, 3.37, 9.174], [-0.002, 9.468, 9.248], [-3.079, 5.936, 9.254], [-0.033, 3.363, 9.282], [3.121, 5.881, 9.279], [-3.088, 3.285, 9.277], [0.015, 12.116, 9.28], [1.89, 1.882, 11.406], [1.184, 7.356, 11.356], [-1.535, 1.572, 11.533], [1.56, 10.744, 11.554], [-1.164, 5.114, 11.756], [-1.876, 10.349, 11.741], [1.558, 4.632, 12.962], [-1.489, 7.753, 13.488], [2.79, 6.592, 13.985], [-0.385, 12.116, 13.885], [0.328, 2.715, 14.082], [-2.586, 3.427, 13.914], [-3.817, 6.478, 15.248], [0.823, 8.988, 15.238], [-0.215, 5.464, 15.381], [-1.574, 1.565, 16.058], [3.438, 3.913, 15.355], [-1.481, 7.755, 17.274], [-2.929, 4.135, 17.122], [2.04, 6.407, 17.388], [0.999, 2.921, 17.074], [-0.053, 11.393, 17.097], [-3.997, 6.61, 19.01], [0.996, 9.034, 19.025], [-0.429, 5.198, 19.034], [-1.41, 1.528, 19.14], [3.383, 4.003, 19.044], [-1.493, 7.757, 20.834], [-2.626, 4.134, 21.07], [2.093, 6.471, 20.565], [0.764, 2.802, 21.114], [-0.203, 11.395, 21.027], [-3.93, 6.577, 22.554], [1.034, 8.765, 22.495], [-0.124, 5.423, 22.78], [-1.771, 1.475, 22.798], [3.363, 4.234, 22.498]]}}, {"contact_face": "(110)", "contact_strains_percent": [0.5, -5.3], "area_angstrom2": 56.9, "formula": "C54La18Si61Zn17", "electron_barrier_eV": 0.34, "hole_barrier_eV": 1.88, "interface_energy_J_per_m2": 1.34, "k_mesh": [4, 4, 1], "largest_force_eV_per_angstrom": 0.113, "relaxation_settled": true, "thickest_mixed_layer_angstrom": 0.0, "contact_atoms": 35, "contact_atoms_over_3.6_angstrom_from_the_semiconductors": 23, "structure_from_the_learned_potential": {"lattice_angstrom": [[6.157, 0.0, 0.0], [0.0, 9.236, 0.0], [-2.043, 1.188, 37.922]], "species": ["Zn", "Zn", "La", "La", "La", "Zn", "La", "La", "Zn", "Si", "La", "Zn", "Si", "Si", "Si", "Si", "Si", "Si", "C", "C", "C", "C", "C", "C", "Si", "Si", "Si", "Si", "Si", "Si", "C", "C", "C", "C", "C", "C", "Si", "Si", "Si", "Si", "Si", "Si", "C", "C", "C", "C", "C", "C", "Si", "Si", "Si", "Si", "Si", "Si", "C", "C", "C", "C", "C", "C", "Si", "Si", "Si", "Si", "Si", "Si", "C", "C", "C", "C", "C", "C", "Si", "Si", "Si", "Si", "Si", "Si", "C", "C", "C", "C", "C", "C", "Si", "Si", "Si", "Si", "Si", "Si", "C", "C", "C", "C", "C", "C", "Si", "Si", "Si", "Si", "Si", "Si", "C", "C", "C", "C", "C", "C", "Si", "Si", "Si", "Si", "Si", "Si", "C", "C", "C", "C", "C", "C", "Si", "Si", "Si", "Si", "Si", "Si", "Zn", "La", "Zn", "Zn", "La", "La", "La", "La", "La", "Zn", "Zn", "Zn", "Zn", "Zn", "Zn", "La", "La", "La", "Zn", "Zn", "Zn", "La", "La", "La"], "cartesian_positions_angstrom": [[3.5, 6.641, -16.212], [5.75, 3.935, -15.99], [4.285, 0.706, -15.599], [0.301, 6.858, -15.345], [2.808, 3.799, -15.176], [1.234, 0.782, -14.965], [3.1, 7.29, -13.136], [6.086, 3.366, -12.723], [3.061, 1.706, -12.644], [3.067, 4.376, -12.099], [0.018, 0.066, -12.042], [0.028, 6.356, -12.03], [4.315, 1.64, -10.352], [1.854, 1.638, -10.351], [4.334, 7.622, -10.343], [1.831, 7.617, -10.34], [4.678, 4.625, -10.322], [1.478, 4.618, -10.321], [4.62, 0.01, -9.344], [1.535, 0.009, -9.349], [4.599, 6.136, -9.221], [1.554, 6.132, -9.223], [4.612, 3.114, -9.213], [1.544, 3.11, -9.214], [6.158, 0.009, -8.239], [3.078, 0.01, -8.207], [6.157, 6.16, -8.159], [0.0, 3.075, -8.155], [3.079, 3.113, -8.127], [3.077, 6.136, -8.121], [6.156, 7.719, -7.114], [-0.001, 1.52, -7.104], [3.078, 7.713, -7.097], [3.078, 1.537, -7.095], [-0.0, 4.621, -7.071], [3.078, 4.623, -7.033], [1.536, 7.709, -6.0], [4.62, 7.709, -5.999], [4.62, 1.531, -5.997], [1.536, 1.531, -5.996], [1.532, 4.621, -5.97], [4.625, 4.62, -5.97], [1.536, 3.072, -4.903], [1.536, 6.169, -4.903], [1.538, 0.001, -4.903], [4.62, 3.073, -4.903], [4.62, 6.167, -4.904], [4.618, 0.002, -4.903], [3.079, 0.0, -3.81], [3.079, 3.079, -3.81], [3.079, 6.157, -3.81], [6.157, 0.0, -3.81], [6.157, 3.079, -3.81], [6.157, 6.157, -3.81], [3.079, 1.539, -2.721], [3.079, 4.618, -2.721], [3.079, 7.696, -2.721], [6.157, 1.539, -2.721], [6.157, 4.618, -2.721], [6.157, 7.696, -2.721], [4.618, 7.696, -1.633], [4.618, 1.539, -1.633], [4.618, 4.618, -1.633], [1.539, 7.696, -1.633], [1.539, 1.539, -1.633], [1.539, 4.618, -1.633], [4.618, 0.0, -0.544], [4.618, 3.079, -0.544], [4.618, 6.157, -0.544], [1.539, 0.0, -0.544], [1.539, 3.079, -0.544], [1.539, 6.157, -0.544], [0.0, 6.157, 0.544], [0.0, 0.0, 0.544], [0.0, 3.079, 0.544], [3.079, 6.157, 0.544], [3.079, 0.0, 0.544], [3.079, 3.079, 0.544], [0.0, 7.696, 1.633], [0.0, 1.539, 1.633], [0.0, 4.618, 1.633], [3.079, 7.696, 1.633], [3.079, 1.539, 1.633], [3.079, 4.618, 1.633], [1.539, 4.618, 2.721], [1.539, 7.696, 2.721], [1.539, 1.539, 2.721], [4.618, 4.618, 2.721], [4.618, 7.696, 2.721], [4.618, 1.539, 2.721], [1.539, 6.157, 3.81], [1.539, 0.0, 3.81], [1.539, 3.079, 3.81], [4.618, 6.157, 3.81], [4.618, 0.0, 3.81], [4.618, 3.079, 3.81], [3.088, 3.076, 4.891], [3.084, 6.162, 4.901], [3.085, -0.005, 4.901], [6.149, 3.077, 4.89], [6.151, 6.158, 4.902], [6.152, -0.008, 4.899], [3.09, 4.616, 5.978], [6.145, 1.536, 5.976], [6.141, 4.615, 5.987], [3.097, 1.536, 5.986], [6.147, 7.691, 6.015], [3.091, 7.699, 6.017], [1.545, 4.597, 7.029], [1.534, 1.549, 7.026], [1.54, 7.697, 7.086], [4.607, 4.609, 7.092], [4.629, 1.539, 7.092], [4.621, 7.696, 7.133], [1.543, 6.118, 8.114], [1.536, 0.034, 8.121], [1.538, 3.072, 8.112], [4.614, 3.075, 8.184], [4.598, 6.159, 8.244], [4.644, 9.231, 8.252], [0.045, 5.904, 9.228], [3.036, 0.25, 9.235], [0.031, 3.184, 9.251], [3.039, 2.924, 9.255], [3.003, 5.984, 9.302], [0.082, 0.18, 9.323], [1.524, 7.697, 10.864], [4.607, 7.666, 11.209], [3.984, 4.355, 11.24], [5.363, 1.862, 11.342], [1.051, 4.715, 11.748], [2.165, 1.366, 11.847], [4.592, 3.298, 14.069], [2.496, 6.579, 14.285], [-0.06, 0.255, 14.257], [5.574, 6.331, 14.316], [3.089, 0.406, 14.768], [1.546, 3.136, 14.74], [3.414, 4.67, 16.66], [5.589, 1.918, 16.836], [1.554, 8.214, 16.726], [0.287, 4.977, 17.073], [2.52, 1.816, 17.426], [4.706, 7.854, 17.14], [1.575, 3.694, 19.886], [3.216, 0.085, 19.959], [5.698, 6.349, 20.088], [4.738, 3.232, 19.842], [0.082, 0.376, 19.666], [2.598, 6.447, 19.192]]}, "structure_relaxed_in_r2scan": {"lattice_angstrom": [[6.157, 0.0, 0.0], [0.0, 9.236, 0.0], [-2.09, 1.151, 38.186]], "species": ["Zn", "Zn", "La", "La", "La", "Zn", "La", "La", "Zn", "Si", "La", "Zn", "Si", "Si", "Si", "Si", "Si", "Si", "C", "C", "C", "C", "C", "C", "Si", "Si", "Si", "Si", "Si", "Si", "C", "C", "C", "C", "C", "C", "Si", "Si", "Si", "Si", "Si", "Si", "C", "C", "C", "C", "C", "C", "Si", "Si", "Si", "Si", "Si", "Si", "C", "C", "C", "C", "C", "C", "Si", "Si", "Si", "Si", "Si", "Si", "C", "C", "C", "C", "C", "C", "Si", "Si", "Si", "Si", "Si", "Si", "C", "C", "C", "C", "C", "C", "Si", "Si", "Si", "Si", "Si", "Si", "C", "C", "C", "C", "C", "C", "Si", "Si", "Si", "Si", "Si", "Si", "C", "C", "C", "C", "C", "C", "Si", "Si", "Si", "Si", "Si", "Si", "C", "C", "C", "C", "C", "C", "Si", "Si", "Si", "Si", "Si", "Si", "Zn", "La", "Zn", "Zn", "La", "La", "La", "La", "La", "Zn", "Zn", "Zn", "Zn", "Zn", "Zn", "La", "La", "La", "Zn", "Zn", "Zn", "La", "La", "La"], "cartesian_positions_angstrom": [[3.525, 6.543, -16.308], [5.768, 3.879, -16.155], [4.277, 0.759, -15.628], [0.387, 6.855, -15.532], [2.8, 3.726, -15.197], [1.216, 0.744, -15.076], [3.08, 7.344, -13.267], [6.072, 3.507, -12.813], [3.12, 1.814, -12.59], [3.041, 4.425, -12.138], [0.041, 0.142, -12.159], [0.05, 6.491, -12.226], [4.367, 1.66, -10.361], [1.834, 1.65, -10.367], [4.367, 7.628, -10.401], [1.8, 7.628, -10.386], [4.719, 4.586, -10.33], [1.426, 4.602, -10.329], [4.623, 0.006, -9.359], [1.553, 0.007, -9.356], [4.604, 6.135, -9.267], [1.552, 6.138, -9.257], [4.606, 3.111, -9.188], [1.548, 3.107, -9.207], [6.166, 0.006, -8.251], [3.086, 0.008, -8.218], [6.155, 6.167, -8.185], [0.001, 3.069, -8.146], [3.078, 3.111, -8.118], [3.08, 6.13, -8.155], [6.157, 7.714, -7.118], [0.001, 1.516, -7.098], [3.082, 7.704, -7.11], [3.08, 1.533, -7.092], [0.002, 4.628, -7.078], [3.077, 4.63, -7.036], [1.539, 7.706, -6.009], [4.622, 7.705, -6.006], [4.621, 1.529, -5.997], [1.538, 1.525, -5.998], [1.532, 4.626, -5.975], [4.626, 4.624, -5.978], [1.537, 3.073, -4.905], [1.536, 6.17, -4.902], [1.539, -0.003, -4.903], [4.62, 3.075, -4.904], [4.621, 6.167, -4.902], [4.618, -0.002, -4.903], [3.079, 0.0, -3.81], [3.079, 3.079, -3.81], [3.079, 6.157, -3.81], [6.157, 0.0, -3.81], [6.157, 3.079, -3.81], [6.157, 6.157, -3.81], [3.079, 1.539, -2.721], [3.079, 4.618, -2.721], [3.079, 7.696, -2.721], [6.157, 1.539, -2.721], [6.157, 4.618, -2.721], [6.157, 7.696, -2.721], [4.618, 7.696, -1.633], [4.618, 1.539, -1.633], [4.618, 4.618, -1.633], [1.539, 7.696, -1.633], [1.539, 1.539, -1.633], [1.539, 4.618, -1.633], [4.618, 0.0, -0.544], [4.618, 3.079, -0.544], [4.618, 6.157, -0.544], [1.539, 0.0, -0.544], [1.539, 3.079, -0.544], [1.539, 6.157, -0.544], [0.0, 6.157, 0.544], [0.0, 0.0, 0.544], [0.0, 3.079, 0.544], [3.079, 6.157, 0.544], [3.079, 0.0, 0.544], [3.079, 3.079, 0.544], [0.0, 7.696, 1.633], [0.0, 1.539, 1.633], [0.0, 4.618, 1.633], [3.079, 7.696, 1.633], [3.079, 1.539, 1.633], [3.079, 4.618, 1.633], [1.539, 4.618, 2.721], [1.539, 7.696, 2.721], [1.539, 1.539, 2.721], [4.618, 4.618, 2.721], [4.618, 7.696, 2.721], [4.618, 1.539, 2.721], [1.539, 6.157, 3.81], [1.539, 0.0, 3.81], [1.539, 3.079, 3.81], [4.618, 6.157, 3.81], [4.618, 0.0, 3.81], [4.618, 3.079, 3.81], [3.084, 3.077, 4.897], [3.081, 6.168, 4.902], [3.082, -0.0, 4.907], [6.151, 3.082, 4.898], [6.153, 6.162, 4.906], [6.154, -0.003, 4.903], [3.086, 4.624, 5.973], [6.153, 1.54, 5.982], [6.153, 4.621, 5.992], [3.09, 1.54, 5.996], [6.157, 7.697, 6.012], [3.087, 7.704, 6.015], [1.554, 4.613, 7.054], [1.532, 1.553, 7.056], [1.542, 7.701, 7.104], [4.603, 4.622, 7.085], [4.633, 1.544, 7.095], [4.624, 7.699, 7.123], [1.554, 6.132, 8.15], [1.541, 0.035, 8.156], [1.546, 3.083, 8.132], [4.616, 3.088, 8.17], [4.61, 6.159, 8.218], [4.643, 9.238, 8.228], [0.032, 5.915, 9.248], [3.06, 0.224, 9.264], [0.025, 3.256, 9.243], [3.057, 2.904, 9.257], [3.039, 6.092, 9.331], [0.059, 0.086, 9.34], [1.576, 7.735, 10.941], [4.648, 7.699, 11.331], [3.826, 4.296, 11.176], [5.556, 1.903, 11.248], [0.833, 4.74, 11.795], [2.41, 1.443, 11.868], [4.753, 3.271, 14.08], [2.593, 6.576, 14.269], [0.228, 0.17, 14.154], [5.622, 6.325, 14.567], [3.345, 0.39, 14.918], [1.71, 3.239, 14.758], [3.632, 4.719, 16.622], [5.479, 1.758, 16.809], [1.51, 8.198, 16.717], [0.518, 4.985, 17.198], [2.401, 1.897, 17.443], [4.595, 7.908, 17.369], [1.462, 3.663, 20.091], [3.364, 0.11, 20.102], [5.75, 6.203, 20.234], [4.606, 3.118, 19.774], [0.336, 0.319, 19.688], [2.64, 6.38, 19.3]]}}], "notes_on_the_results": {"notes": ["in 1 of its 2 cells the two crystals have mixed, so the interface isn't abrupt: the barrier there is that of the mixed layer found, and not of the contact's own crystal and face, and the interface energy includes the heat of that reaction, as far as this thin cell and short search let it go", "the search could add or remove atoms at the chemical potentials given, as if from a reservoir, and the interface energy includes what that gained; had the two crystals been their only source, with pure elements left over, the same cells would give 1.79 J/m², or less if those elements reacted in turn"]}, "run_times": ["structure search with the learned potential PET-MAD, 2 runs (150 to 200 atoms): 643 to 794 s each on 16 vCPUs (AMD EPYC).", "r²SCAN relaxation in our DFT code, 2 runs (150 to 200 atoms): 173 to 250 s each on 16 vCPUs (AMD EPYC).", "r²SCAN single point in our DFT code (200 atoms): 1,057 s on 16 vCPUs (AMD EPYC).", "r²SCAN single point in our DFT code (150 atoms): 145 s on 16 vCPUs (AMD EPYC)."]}